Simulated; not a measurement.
{"formula": "BaGa2Ge2O8", "space_group": "P2_1/c", "property": "the electronic and static permittivities, Born charges and optical vibrations at Γ", "method": {"name": "the dielectric response, starting from the crystal as relaxed in PBE+D3", "program": "our DFT code", "run_in": "PBE+D3", "as_run": ["Our DFT code calculated the response to a field and the vibrations at Γ by perturbation theory in PBE+D3, for the relaxed crystal."], "by_quantity": ["birefringence: PBE+D3, of the electrons alone, at long wavelengths; in size", "refractive index: PBE+D3, of the electrons alone, at long wavelengths"], "in_general": "Perturbation theory gives the electronic permittivity and, except in most magnets, the Born charges. Where it can't take the ground state's functional, another stands in. Harmonic vibrations give the ions' part. Against measurements, r²SCAN's electronic permittivity was typically 5% off (HSE06's 2%), at worst 31% high or 66% low, and the top frequency 3%. Across 120 crystals, r²SCAN's static permittivity was typically 4% off below 20, and 21% above. Our DFT code gives the electrons' response and force constants. A repeat uses VASP. Our own scripts take slopes where runs give only forces or Berry phases, impose symmetry and sum rules, find the modes, and apply Gonze and Lee's formulas."}, "notes": ["Our DFT code calculated the response to a field and the vibrations at Γ by perturbation theory in PBE+D3, for the relaxed crystal."], "values": {"electronic_permittivity": 3.1, "static_permittivity": 7.8, "refractive_index": 1.76, "birefringence": 0.028, "lowest_optical_vibration_at_Γ_in_cm⁻¹": 50, "highest_vibration_at_Γ_without_the_longitudinal_shift_in_cm⁻¹": 832, "highest_vibration_at_Γ_with_the_longitudinal_shift_in_cm⁻¹": 849}, "structure": {"cell": {"a": 8.847, "b": 10.006, "c": 9.362, "beta": 90.34}, "sites": [["Ba", "4e", 0.25, 0.0873, 0.1128], ["Ga", "4e", 0.0725, 0.6922, 0.0598], ["Ga", "4e", 0.4319, 0.0797, 0.73], ["Ge", "4e", 0.0633, 0.0832, 0.7369], ["Ge", "4e", 0.4376, 0.6966, 0.0632], ["O", "4e", 0.006, 0.0782, 0.302], ["O", "4e", 0.0621, 0.6322, 0.6245], ["O", "4e", 0.0663, 0.1927, 0.5901], ["O", "4e", 0.2446, 0.0877, 0.8194], ["O", "4e", 0.2611, 0.6417, -0.0001], ["O", "4e", 0.4262, 0.1916, 0.5748], ["O", "4e", 0.438, 0.6348, 0.6228], ["O", "4e", 0.4939, 0.0907, 0.2979]], "relaxed_in": "PBE+D3", "starting_structure": "a measured one from the Crystallography Open Database"}, "notes_on_the_results": {"notes": ["Electronic permittivity ε∞, with the ions held: 3.14 along b, and from 3.04 to 3.12 in the plane of a and c, with a mean of 3.10. Well below the gap and above the vibrations, the mean gives a refractive index of 1.760, and the birefringence is 0.028.", "Born charges in e, as means over directions, with their range over an element's sites: Ba +2.78, Ga +2.75 to +2.82, Ge +3.09 to +3.15, O −1.88 to −1.70.", "Static permittivity, with the ions free and the cell held: 7.70 along b, and from 7.75 to 7.83 in the plane of a and c, with a mean of 7.76. Of the 4.66 that the ions add to the mean, 0.39 comes from the vibration at 100 cm⁻¹ (kinetic energy 54% Ba, 17% Ge, 15% Ga and 14% O). The lowest vibration that adds 0.1 or more is at 50 cm⁻¹ (39% O, 28% Ge and 27% Ga), and adds 0.20. The polar vibrations' mean frequency, weighted by what each adds and taken over inverse squares, is 128 cm⁻¹.", "Optical vibrations at Γ, without the longitudinal shift, run from 50 to 832 cm⁻¹, and number 153. The lowest one's kinetic energy is 39% O, 28% Ge and 27% Ga, and the highest one's 90% O. With the field that a long polar wave brings, the highest frequency in any direction is 849 cm⁻¹."]}, "run_times": {"this_calculation": ["Our DFT code, PBE+D3 DFPT Γ-point phonons, permittivity and Born charges with their ground state (52 atoms, 16 k-points, 64-point k-mesh for the field's response in a reduced basis): 95 min on 16 vCPUs (Intel Xeon)."]}}